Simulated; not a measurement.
{"formula": "BaMn2FeSi2O9", "space_group": "C2", "property": "relaxed structure and formation energy", "method": {"name": "r²SCAN+U (U = 1.7 eV on Mn and 2.5 eV on Fe)", "program": "dft", "known_error": "On oxides and halides with a U in our tests, it missed measured formation enthalpies by 0.03 eV per atom and volumes by 1% on average. Its competing phases and elements may have used any of our builds. Put on one zero, their energies agreed within 0.13 meV per atom in nine of ten, but about one magnetic run in fifty ended in another state."}, "notes": ["A learned potential took the relaxation's first steps, and DFT finished it. No distortion of lower symmetry was looked for, except any that an order of spins or orbitals brings, so the crystal may be unstable against one.", "The hull is built from a list of measured and predicted phases of these elements, in the same method. Most of those were relaxed by a learned potential and then loosely by DFT, which in a few left the potential's cell as it was.", "The energies of the metals with a U, and of O₂, F₂ and Cl₂, each have a shift that is fitted to measured formation enthalpies.", "A label such as Mn1 counts that element's sites, in the structure's order.", "In our tests on oxides, the gap in r²SCAN with a U missed measured ones by 0.5 eV on average, and was about as often too wide as too narrow.", "r²SCAN+U can choose the wrong magnetic order, or give one to a crystal that really has none.", "With a U, an order of the d orbitals can distort a crystal far more than it really does."], "caution": "Some of these results are doubtful; see the notes after them.", "values": {"formation_energy_eV_per_atom": -2.64, "energy_above_hull_meV_per_atom": 12, "band_gap_eV": 1.0, "gap_is_direct": false, "least_direct_gap_eV": 1.07, "density_g_per_cm3": 4.42, "volume_Å3_per_atom": 12.59, "magnetic_order": "ferrimagnetic", "kind_of_order_is_decided_in_this_method": true, "net_moment_μB_per_formula_unit": 4.0, "dimensions_of_bonding": 3, "is_polar": true, "nearest_neighbours_Å": {"Si–O": 1.61, "Fe–O": 1.87, "Mn–O": 1.89, "Ba–O": 2.71}, "neighbours": {"Ba": "11 O (10 at 2.71 to 3.00 and 1 at 3.58 Å) and 6 Si at 3.42 to 3.55 Å [2 more O at 4.23 to 4.26 Å]", "Mn1 and Mn3": "6 O at 1.89 to 2.25 Å [MnO₆ octahedron, uneven bonds, angles 74 to 103°]", "Mn2": "6 O (2 at 2.16, 2 at 2.23 and 2 at 2.47 Å)", "Mn4": "6 O (2 at 2.09, 2 at 2.27 and 2 at 2.28 Å) [MnO₆ octahedron, angles 73 to 104°]", "Fe": "5 O (1 at 1.87, 3 at 1.98 and 1 at 1.99 Å) [FeO₅ square pyramid]", "Si1 and Si2": "4 O at 1.61 to 1.64 Å [SiO₄ tetrahedron, angles 103 to 114°]", "O1": "3 Mn (1 at 1.89, 1 at 1.97 and 1 at 2.23 Å, the nearest two 107° apart) and 1 Ba at 3.58 Å", "O2": "1 Fe at 1.87 Å and 3 Mn (1 at 2.05, 1 at 2.09 and 1 at 2.47 Å)", "O3 and O4": "1 Si at 1.62 to 1.63 Å and 3 Mn at 2.12 to 2.28 Å", "O5": "2 Si at 1.64 Å (146° apart) and 2 Ba at 2.94 and 2.95 Å", "O6, O7, O8 and O9": "1 Si at 1.61 Å, 1 Fe at 1.98 to 1.99 Å (Si–O–Fe 129 to 137°) and 2 Ba at 2.71 to 3.00 Å"}, "shortest_distances_of_other_pairs_Å": {"Mn–Mn": 3.1, "Si–Si": 3.15, "Mn–Si": 3.23, "Fe–Si": 3.25, "Mn–Fe": 3.41, "Ba–Fe": 3.79}, "lowest_mixture_of_other_formulas": [{"formula": "BaSi2O5", "space_group": "Pnma", "share_of_atoms": 0.378, "formation_energy_eV_per_atom": -3.268, "structure_is_from": "the Materials Project"}, {"formula": "MnFe2O4", "space_group": "Fd-3m", "share_of_atoms": 0.233, "formation_energy_eV_per_atom": -1.826}, {"formula": "Mn7SiO12", "space_group": "I4_1/acd", "share_of_atoms": 0.222, "formation_energy_eV_per_atom": -2.225}, {"formula": "BaMn2Si2O7", "space_group": "C2/c", "share_of_atoms": 0.1, "formation_energy_eV_per_atom": -2.874, "structure_is_from": "the Materials Project"}, {"formula": "Ba2MnSi2O7", "space_group": "P-42_1m", "share_of_atoms": 0.067, "formation_energy_eV_per_atom": -3.133, "structure_is_from": "OQMD"}], "energy_above_that_mixture_meV_per_atom": 12}, "structure": {"cell": {"a": 20.264, "b": 6.947, "c": 5.396, "beta": 96.05}, "sites": [["Ba", "4c", 0.2188, 0, 0.2377], ["Mn", "2a", 0, 0.251, 0], ["Mn", "2a", 0, 0.7813, 0], ["Mn", "2b", 0, 0.0321, 0.5], ["Mn", "2b", 0, 0.5109, 0.5], ["Fe", "4c", 0.1407, 0.4959, 0.2068], ["Si", "4c", 0.134, 0.7786, 0.7036], ["Si", "4c", 0.1392, 0.2313, 0.703], ["O", "4c", 0.042, 0.04, 0.203], ["O", "4c", 0.0483, 0.4794, 0.1793], ["O", "4c", 0.0533, 0.7738, 0.6735], ["O", "4c", 0.0592, 0.2565, 0.671], ["O", "4c", 0.1601, 0.0028, 0.713], ["O", "4c", 0.166, 0.6908, 0.4678], ["O", "4c", 0.1658, 0.6924, 0.9667], ["O", "4c", 0.1731, 0.3122, 0.9665], ["O", "4c", 0.1752, 0.3126, 0.4718]], "relaxed_in": "r²SCAN+U (U = 1.7 eV on Mn and 2.5 eV on Fe)", "before_relaxation": {"source": "a calculated one from the Alexandria database", "space_group": "C2/m", "cell": {"a": 20.631, "b": 7.007, "c": 5.46, "beta": 96.17}, "sites": [["Ba", "4i", 0.2195, 0, 0.7381], ["Mn", "2a", 0, 0, 0], ["Mn", "2b", 0, 0.5, 0], ["Mn", "4h", 0, 0.2377, 0.5], ["Fe", "4i", 0.3587, 0, 0.2933], ["Si", "8j", 0.1363, 0.2263, 0.2026], ["O", "4i", 0.0414, 0, 0.7025], ["O", "4i", 0.1605, 0, 0.2132], ["O", "4i", 0.451, 0, 0.3271], ["O", "8j", 0.0566, 0.2415, 0.1705], ["O", "8j", 0.1694, 0.3097, 0.4661], ["O", "8j", 0.1706, 0.3105, 0.9696]]}}, "notes_on_the_results": {"notes": ["The crystal's relaxation began in space group C2/m with 30 atoms in the primitive cell, and didn't keep that symmetry.", "Through its 11 O, Ba shares edges with 4 Ba, 4 Fe and 6 Si, and corners with 2 Ba and 3 Mn. Through their 6 O, Mn1 and Mn2 each share edges with 6 Mn, and corners with 2 Ba, 2 Fe and 2 Si. Through its 6 O, Mn3 shares edges with 6 Mn, and corners with 2 Ba and 4 Si. Through its 6 O, Mn4 shares edges with 6 Mn, and corners with 2 Fe and 4 Si. Through its 5 O, Fe shares edges with 4 Ba, and corners with 3 Mn and 4 Si. Through its 4 O, each Si shares edges with 3 Ba, and corners with 3 Mn, 2 Fe and 1 Si (Si–O–Si 146°).", "The formation energy is relative to bcc Ba, Mn's fitted energy, Fe's fitted energy, diamond Si and O₂'s fitted energy.", "Another structure of this formula, one from the Materials Project in space group C2/m, lies 7 meV per atom above the crystal.", "Occupations of the d shells' natural orbitals, out of 1 for each spin, with U = 2.5 eV on Fe and 1.7 eV on Mn: Mn3, majority 1.00, 0.99 × 3, 0.50 and minority 0.24, 0.11, 0.09, 0.08, 0.03; Mn4, majority 1.00, 0.99 × 3, 0.96 and minority 0.11, 0.07, 0.03 × 2, 0.02; Mn1, majority 0.99 × 3, 0.98, 0.53 and minority 0.22, 0.13, 0.07, 0.06, 0.04; Mn2, majority 1.00 × 2, 0.99 × 3 and minority 0.09, 0.08, 0.03, 0.02 × 2. Other sites are left out.", "The electrons with a U may settle in several states, and this is the lowest that a search found in this cell. The orbitals with a U have less symmetry than the starting structure, and the atoms were free to follow.", "The band gap is indirect, from Γ to the zone-boundary point k = (0.5, 0.5, −0.5). Both edges of the gap belong to the majority spin. The least direct gap within one spin lies at the zone-boundary point k = (0.5, 0.5, −0.5). Here k is in the reciprocal axes of the conventional cell."]}, "run_times": {"relaxation_and_ground_state": ["The learned potential PET-OMat, first guess at the structure, which DFT may not use (30 atoms): 12 s on 4 vCPUs (AMD EPYC).", "r²SCAN+U single point, 98 runs (spin-polarised): from 13 s (30 atoms, 30 k-points) to 1.9 min (60 atoms, 60 k-points) on 16 vCPUs, summing to 47 min.", "r²SCAN+U single point, 2 runs (30 atoms, 15 k-points, spin-polarised, light settings): 31 to 34 s each on 4 vCPUs (AMD EPYC).", "r²SCAN+U search for the lowest filling of the orbitals, 3 runs (30 atoms, 9 k-points, spin-polarised, light settings): 36 to 85 s each on 4 vCPUs (AMD EPYC), summing to 2.8 min.", "r²SCAN+U relaxation, 12 runs (spin-polarised): from 29 s (30 atoms, 48 k-points, 7 steps) to 3.3 min (30 atoms, 120 k-points, 11 steps) on 16 vCPUs (AMD EPYC), summing to 13 min.", "r²SCAN+U single point with band energies, 2 runs (30 atoms, 120 k-points, spin-polarised): 57 s (bands at 19 k-points) and 2.0 min (bands at 60 k-points) on 16 vCPUs.", "Together these used 17 vCPU-hours."]}}